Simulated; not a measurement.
{"material": "amorphous Hf₅₉Ta₂₂Al₁₉ oxide", "nominal_atomic_percent": {"Al": 6.3, "Hf": 19.57, "O": 66.83, "Ta": 7.3}, "how_its_cells_were_made": "The learned potential PET-MAD-S 1.6 cooled 6 melts of about 102 atoms (starting temperature 4200 to 4500 K) at 92 to 99 K/ps, with its pressure corrected to DFT's, to 45% of their starting temperature, and then to 300 K in a few ps. VASP, in r²SCAN+rVV10 without spin, then relaxed each glass's atoms and volume at 0 K. Springs kept the hot anions from pairing. So fast a quench leaves more disorder than a real glass has, and the composition may really crystallise or unmix.", "cell": "Number 1 of 6. One cell's values scatter about the glass's.", "atoms_in_the_cell": {"Al": 7, "Hf": 20, "O": 68, "Ta": 7}, "structure": {"method": "A learned potential's quench, last relaxed in r²SCAN+rVV10 by our DFT code.", "cubic_cell_side_angstrom": 10.808, "positions_angstrom": {"Al": [[6.42, 3.66, 5.17], [3.75, 1.64, 2.16], [10.4, 0.47, 3.66], [6.14, 4.04, 2.06], [10.17, 3.44, 3.21], [1.69, 10.56, 6.21], [10.39, 1.04, 8.1]], "Hf": [[7.74, 10.81, 5.99], [4.54, 9.88, 7.74], [7.25, 1.47, 3.13], [10.13, 8.78, 5.34], [5.38, 7.17, 8.69], [2.29, 2.22, 7.78], [1.1, 6.93, 0.22], [4.34, 4.66, 7.01], [5.22, 7.1, 5.29], [5.73, 1.98, 8.35], [8.26, 6.55, 3.35], [9.15, 9.12, 1.62], [9.68, 8.93, 8.84], [3.89, 4.08, 10.28], [2.04, 7.55, 7.22], [8.19, 6.25, 6.72], [2.41, 4.48, 2.06], [0.54, 6.31, 4.08], [9.09, 3.07, 6.55], [0.64, 1.55, 1.09]], "O": [[6.33, 0.25, 7.36], [4.76, 8.34, 3.77], [10.47, 8.43, 10.68], [3.91, 0.96, 7.63], [3.62, 8.27, 8.66], [7.5, 10.6, 1.68], [7.24, 2.74, 1.4], [6.49, 6.62, 10.31], [2.39, 8.47, 0.39], [7.19, 7.05, 5.02], [8.06, 8.97, 10.63], [1.87, 4.78, 4.08], [9.66, 6.73, 5.39], [6.1, 3.09, 3.55], [0.28, 8.74, 7.39], [10.38, 5.68, 10.13], [10.5, 10.66, 1.91], [6.95, 0.95, 10.02], [2.8, 2.57, 0.86], [1.03, 5.69, 6.87], [0.95, 1.62, 3.33], [7.93, 4.51, 5.62], [10.0, 8.03, 3.3], [8.99, 10.33, 4.28], [1.57, 0.44, 10.44], [3.24, 2.81, 3.4], [0.57, 3.54, 1.85], [1.24, 7.77, 5.19], [8.17, 4.54, 10.47], [3.99, 3.1, 8.49], [2.67, 3.64, 6.33], [4.22, 5.54, 8.93], [9.73, 5.11, 3.34], [9.75, 2.13, 0.04], [2.83, 0.14, 1.92], [7.36, 8.41, 2.72], [5.1, 9.33, 1.07], [5.72, 3.15, 6.72], [7.63, 2.03, 5.23], [0.04, 2.78, 7.84], [1.82, 3.79, 9.16], [5.86, 3.22, 10.02], [9.42, 1.01, 6.63], [1.19, 0.44, 7.78], [4.47, 10.79, 9.92], [1.28, 6.36, 2.2], [9.45, 4.86, 7.62], [6.1, 9.06, 9.12], [6.24, 5.96, 7.32], [1.45, 6.7, 9.01], [2.52, 5.39, 0.29], [8.62, 9.09, 6.73], [9.27, 1.94, 3.05], [9.52, 10.8, 9.13], [5.18, 5.02, 5.11], [10.67, 3.24, 5.0], [7.94, 2.63, 8.36], [5.55, 8.41, 6.75], [2.94, 9.41, 6.51], [2.22, 1.37, 5.74], [8.89, 6.97, 1.32], [6.44, 10.63, 4.36], [5.3, 0.83, 2.37], [4.52, 4.32, 1.47], [6.94, 5.48, 2.49], [0.56, 10.35, 4.92], [8.58, 7.15, 8.63], [3.63, 6.52, 6.46]], "Ta": [[7.97, 2.67, 10.36], [3.01, 10.18, 0.24], [0.44, 4.97, 8.49], [5.85, 9.55, 2.88], [1.82, 2.85, 4.68], [8.33, 6.38, 10.44], [6.45, 10.07, 10.66]]}}, "density": {"method": "The volume that VASP's r²SCAN+rVV10 gave after the learned potential's quench.", "known_error": "It was 4% from the measured density (root mean square) in 45 oxide glasses and dense films.", "g_per_cm3": 8.04}, "thermal_conductivity": {"method": "Calculated by the harmonic theory of Allen and Feldman, in r²SCAN+rVV10 without spin, by our plane-wave PAW DFT code. That relaxed the cell's atoms again at its volume, to 0.003 eV/Å, and found its force constants by perturbation theory, at 500 eV and Γ. They were interpolated to 4×4×4 wavevectors, with the long-ranged forces of the Born charges. A mode's diffusivity sums its couplings to the others by the heat flux, and we gave that sum's delta function a Gaussian's standard deviation of 1.2 meV, which is four spacings of the lower half of the modes. The modes have Bose–Einstein statistics, and the structure is frozen at every temperature. Anharmonicity, the long free paths of sound waves, any electrons' heat and a film's interfaces are left out.", "known_error": "It usually reads low, and it failed its check on films. For about 55 bulk oxide glasses at room temperature, it gave a median 0.8 of the measured value, and 0.65 to 1.1 for eight in ten. About a quarter of those were measured as diffusivities, which we multiplied by our own heat capacities. For 19 oxide and nitride films the median was 0.8 too, but that range was 0.5 to 1.6, and it predicted the changes between one laboratory's films no better than assuming none. In–Zn and In–Ga–Zn oxides read 0.45 to 0.75, and no oxide of Hf or Zr could be checked. Other temperatures are nearly unchecked, and the cold values can be much lower still, as Si₃N₄'s was at 100 K.", "at_300_k_w_per_m_k": 0.775, "along_x_y_and_z_at_300_k_w_per_m_k": [0.725, 0.859, 0.74], "by_temperature_w_per_m_k": {"100 K": 0.367, "150 K": 0.512, "200 K": 0.625, "250 K": 0.711, "300 K": 0.775, "400 K": 0.857, "500 K": 0.905, "600 K": 0.934}}, "dielectric_response": {"method": "Perturbation theory in r²SCAN+rVV10 by our DFT code, on a shifted 2×2×2 mesh, with the ions' part from the harmonic modes at Γ. One soft mode can dominate that part in a cell.", "known_error": "These weren't themselves checked against measurements. In 356 oxide cells both constants were a median 2% above those of a method in VASP, whose static constant erred by about 25% against measured oxides. That one was 1.6 to 1.8 times too high for five of nine films with much La or Zr, and only 0.4 to 0.6 of the four highest measured constants, those of Nb₂O₅, SrTa₂O₆, LaLuO₃ and a bismuth borate.", "electronic_dielectric_constant": 4.09, "static_dielectric_constant": 17.3, "mean_born_charges_e": {"Al": 3.0, "Hf": 4.97, "O": -2.36, "Ta": 5.75}}, "run_times": ["r²SCAN+rVV10 relaxation, perturbation theory with a field and Allen–Feldman sums in our DFT code (102 atoms): 666 s on 16 vCPUs (AMD EPYC)."]}